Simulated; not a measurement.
{"title": "CHF₃ breaking its C–F bond, on bare wurtzite ZnO(10-10)", "sort": "an etchant's dissociation", "process": "chemical etching, by neutral molecules or atoms in a vacuum, with no ions, light or solvent", "equation": "the surface + CHF₃(g) → CHF₂ (on 1 O and 1 Zn) + F (on 2 Zn), with the surface's Zn116–O123 formed, and Zn116–O124 parted", "notation": "A star marks an atom that is bound to the rest of the solid, a dot a dangling bond, and (g) one molecule or atom in the gas.", "surface": "bare wurtzite ZnO(10-10).", "molecules": ["CHF₃, trifluoromethane"], "series": [{"series": "A molecule breaks one of its bonds on a bare surface (the surface: bare wurtzite ZnO(10-10))", "what_changes": "the etchant", "here": "CHF₃"}, {"series": "A molecule breaks one of its bonds on a bare surface (the etchant: CHF₃)", "what_changes": "the surface and its site", "here": "bare wurtzite ZnO(10-10)"}], "method": {"slab": "The slab was cut from the bulk crystal, with 4 bilayers, of which the lowest 2 are held. Its back is bare and relaxed. For this record DFT relaxed all but the 64 held atoms of the slab's 128 (Zn₆₄O₆₄), in a periodic cell of 12.90 by 10.39 Å at 90° (1.34 nm²) that is 25 Å high. The cell's sides and the held atoms' places were set beforehand, with our DFT code, another plane-wave PAW code.", "dft": "Plane-wave PAW DFT in VASP 6.6.1, with a cutoff of 500 eV, the Γ point alone, Gaussian smearing of 0.01 eV and a dipole correction. Each gas is one molecule in a box, at the same cutoff. The PAW datasets are VASP's C_GW_new, F_GW_new, H_GW, O_GW_new and Zn_GW, whose projectors are applied in real space on slabs. Structures were converged on r²SCAN+rVV10's own forces, to 0.03 eV/Å unless a doubt says otherwise, by our optimiser, in which a learned potential only chooses the next point. Each energy is then a single point from a fresh start, with its total moment held at a whole number. Where a closed shell on a slab had orbitals that polarise easily, or a narrow gap, a start with opposed moments was tried too, and a triplet if that won, if the gap was narrow or, in r²SCAN+rVV10, if one atom had filled and empty levels close together. A molecule with a small gap was tried at other total moments. Other methods began from r²SCAN+rVV10's moments, and on a slab kept an open shell's total. The lowest state is given, and that search can miss a lower one. The values in HSE06-D3(BJ), rev-vdW-DF2 and RPBE are such single points on r²SCAN+rVV10's structures, and not those methods' own minima or saddles. RPBE has no dispersion term, so can put a state that dispersion binds, as it does a large adsorbed molecule, far too high. Short launches in RPBE start each run, seed its spins, and print the charges of r²SCAN+rVV10's orbitals, which they then hold still. Their energies and forces, of which VASP can warn, aren't used. HSE06's exact exchange is on VASP's coarser grid (PRECFOCK = Fast), which by an estimate puts about 1% of such cases off by 0.02 to 0.05 eV, or over 10% of a small value.", "search": "Paths were searched with the potential PET-MAD (PET-MAD-S 1.6, learned from r²SCAN without spin), with D3(BJ) added. From 3 choices of reacting atoms it relaxed 107 poses with the bonds half made, tried to climb from 17 of them to saddles, and drove the bonds from 10 other starts, and found 19 paths, repeats included. 4 of the lowest paths were then tried in DFT. Each saddle has a negative curvature in DFT, and was followed down on both sides. A lower path, or another reaction altogether, may exist. Any barrier between the gas and the path's start wasn't searched for in DFT. Beside those counts, a second search from 30 new starts, with another learned potential, offered DFT no further path. The lowest product was sought from poses of the whole gas, and then by 202 relaxations in another learned potential, with the fragments set down at random sites or as in like cases' products. DFT relaxed 4 of the forms that those searches gave. The times that are listed leave out those searches' runs on the potentials. ", "zero_point_terms": "They are harmonic, from the vibrations of 14 atoms at and around the reacting bonds, with all the others held. DFT's are from central differences of 0.03 Å, which soften the turning of an X–H, so that a free H₂'s or HF's reads up to about 200i cm⁻¹. "}, "known_errors": ["This sort of step hasn't been checked against measurements. Where 17 saddles from the same search were set against experiments, mostly for small molecules on silicon and metals, r²SCAN+rVV10's energy from the gas was off by 0.38 eV on average (70% of their mean size), and too low in 16. These checks, and any counts of repeated searches, are from calculations in our DFT code, another code. The quickest 26 of 28 steps that were searched afresh in both codes had the same sort of outcome, though in one a search found only a part of the path. Their r²SCAN+rVV10 barriers and other energies differed by a mean 0.018 eV (under 2%), and by at most 0.05 eV but for two reaction energies (0.13 and 0.28 eV), whose searches probably found different products. The other 2 weren't compared.", "In a random 44 steps with a whole barrier, a harder search from another seed moved that by a mean 0.04 eV (3%), and lowered no highest saddle by over 0.05 eV, but in two it found only a barrier 0.3 or 0.5 eV (5 or 48%) higher. Of eight with a partial or stray path, it lowered one by 1.05 eV (75% of those barriers' mean). Of 11 with no barrier, it gave a saddle in one. ", "Energies are electronic ones, extrapolated to no smearing, with no zero-point, thermal or entropy terms and no spin–orbit coupling. They hold for this slab and coverage, and the slab's size wasn't varied for this case.", "The usual search tries only some starts, at nearby pairs of sites, so for a dissociation it can miss a much easier route, such as an attack from another side or by a farther atom."], "doubts": ["Some of these results are doubtful; see the notes after them."], "reacting_bonds": {"mechanism_searched": "One C–F bond parts. The halves were drawn towards open atoms of the surface, but are free to end anywhere, or to part further.", "site_and_mechanism": "with F drawn to Zn and C to O", "bonds_to_break": ["F131–C129"], "pairs_that_the_search_drew_together": ["Zn113–F131", "O124–C129"]}, "outcome": "One saddle was found on the path. The lowest product found with no other bond of the gas parted is another form of CHF₂ (on 1 O and 1 Zn) + F (on 2 Zn). At the saddle O124–C129 is 2.21 Å and the angle O124–C129–F131 is 137°, so O124 attacks from behind the bond. ", "values": [{"quantity": "barrier", "definition": "The energy of the saddle less that of the path's start.", "eV": {"r²SCAN+rVV10": 1.59, "HSE06-D3(BJ)": 1.85, "rev-vdW-DF2": 1.49, "RPBE": 1.63}, "agreement": "The slab's 3 methods with dispersion span 0.36 eV, or 23% of r²SCAN+rVV10's value.", "zero_point_term_to_add_eV": {"r²SCAN+rVV10": -0.08}}, {"quantity": "saddle's energy from the gas", "definition": "The energy of the saddle less that of the reactants apart. It's negative where the saddle lies below the gas's level.", "eV": {"r²SCAN+rVV10": 0.97, "HSE06-D3(BJ)": 1.38, "rev-vdW-DF2": 1.06, "RPBE": 1.71}, "agreement": "The slab's 3 methods with dispersion agree on the sign, and span 0.41 eV, or 42% of r²SCAN+rVV10's value. RPBE, without dispersion, has the same sign as r²SCAN+rVV10.", "zero_point_term_to_add_eV": {"r²SCAN+rVV10": -0.06}}, {"quantity": "reverse barrier", "definition": "The energy of the saddle less that of the path's end.", "eV": {"r²SCAN+rVV10": 2.68, "HSE06-D3(BJ)": 2.86, "rev-vdW-DF2": 2.48, "RPBE": 2.64}, "agreement": "The slab's 3 methods with dispersion span 0.38 eV, or 14% of r²SCAN+rVV10's value.", "zero_point_term_to_add_eV": {"r²SCAN+rVV10": -0.04}}, {"quantity": "largest rise", "definition": "Each method's own largest rise from one state to a later one, between the reactants and the products, among the states that it calculated. In r²SCAN+rVV10 it's from the path's start to the saddle.", "eV": {"r²SCAN+rVV10": 1.59, "HSE06-D3(BJ)": 1.85, "rev-vdW-DF2": 1.49, "RPBE": 1.71}, "agreement": "The slab's 3 methods with dispersion span 0.36 eV, or 23% of r²SCAN+rVV10's value.", "zero_point_term_to_add_eV": {"r²SCAN+rVV10": -0.08}}, {"quantity": "adsorption energy", "definition": "The energy of the path's start less that of the reactants apart. It's negative where the gas binds, before it reacts. Only places near the reacting sites were searched.", "eV": {"r²SCAN+rVV10": -0.62, "HSE06-D3(BJ)": -0.47, "rev-vdW-DF2": -0.43, "RPBE": 0.08}, "agreement": "The slab's 3 methods with dispersion agree on the sign, and span 0.19 eV, or 31% of r²SCAN+rVV10's value. RPBE, without dispersion, has the opposite sign to r²SCAN+rVV10.", "zero_point_term_to_add_eV": {"r²SCAN+rVV10": 0.02}}, {"quantity": "reaction energy", "definition": "The energy of the path's end less that of the reactants apart. It's negative where the step releases energy. The product is the minimum in which this path ends, and may not be the lowest.", "eV": {"r²SCAN+rVV10": -1.7, "HSE06-D3(BJ)": -1.48, "rev-vdW-DF2": -1.42, "RPBE": -0.93}, "agreement": "The slab's 3 methods with dispersion agree on the sign, and span 0.28 eV, or 16% of r²SCAN+rVV10's value. RPBE, without dispersion, has the same sign as r²SCAN+rVV10.", "zero_point_term_to_add_eV": {"r²SCAN+rVV10": -0.02}}, {"quantity": "reaction energy to the lowest product found", "definition": "The energy of the same bond's splitting, to the lowest product of a separate search over sites and conformers, which a learned potential proposed and DFT relaxed. No path to that product is given. This case's series take this value. In it C129 is bonded to H130, O121, F133 and F132; F131 is bonded to Zn113 and Zn115.", "eV": {"r²SCAN+rVV10": -1.88, "HSE06-D3(BJ)": -1.67, "rev-vdW-DF2": -1.59, "RPBE": -0.98}, "agreement": "The slab's 3 methods with dispersion agree on the sign, and span 0.29 eV, or 15% of r²SCAN+rVV10's value. RPBE, without dispersion, has the same sign as r²SCAN+rVV10."}], "rate_constants": {"about": "log₁₀ of rates in s⁻¹ over one saddle at one site, by harmonic transition-state theory. Each takes its method's energies, and r²SCAN+rVV10's quantum vibrations of the atoms that the zero-point terms cover, with those under 50 cm⁻¹ raised to that. The spread is that of the methods with dispersion. It isn't the whole error, since tunnelling, other paths, anharmonic motion and the other atoms' entropy are left out. None is given where a barrier is too low for the theory, or from a molecule that the method binds by under 3kT. They haven't been checked against measurements, and aren't rates of growth or etching.", "tables": [{"of": "From the gas over the saddle. It's for a free site and an ideal gas at 1 Torr, and holds while adsorbed molecules mostly desorb again. None is given where they would mostly fill the site.", "rates": [{"celsius": 25, "log10_per_second": {"r²SCAN+rVV10": -15.0, "HSE06-D3(BJ)": -21.9, "rev-vdW-DF2": -16.4, "RPBE": -27.5}, "spread_in_decades": 6.9}, {"celsius": 250, "log10_per_second": {"r²SCAN+rVV10": -8.0, "HSE06-D3(BJ)": -11.8, "rev-vdW-DF2": -8.8, "RPBE": -15.0}, "spread_in_decades": 3.8}, {"celsius": 600, "log10_per_second": {"r²SCAN+rVV10": -3.9, "HSE06-D3(BJ)": -6.3, "rev-vdW-DF2": -4.4, "RPBE": -8.2}, "spread_in_decades": 2.4}]}, {"of": "From the path's start over the saddle. The molecule can desorb instead, so this doesn't rank gases by how readily they react.", "rates": [{"celsius": 25, "log10_per_second": {"r²SCAN+rVV10": -14.0, "HSE06-D3(BJ)": -18.2, "rev-vdW-DF2": -12.1, "RPBE": null}, "spread_in_decades": 6.1}, {"celsius": 250, "log10_per_second": {"r²SCAN+rVV10": -2.8, "HSE06-D3(BJ)": -5.2, "rev-vdW-DF2": -1.8, "RPBE": null}, "spread_in_decades": 3.4}, {"celsius": 600, "log10_per_second": {"r²SCAN+rVV10": 3.2, "HSE06-D3(BJ)": 1.7, "rev-vdW-DF2": 3.8, "RPBE": null}, "spread_in_decades": 2.1}]}, {"of": "Backwards from the path's end over the saddle.", "rates": [{"celsius": 25, "log10_per_second": {"r²SCAN+rVV10": -32.4, "HSE06-D3(BJ)": -35.5, "rev-vdW-DF2": -29.1, "RPBE": -31.8}, "spread_in_decades": 6.4}, {"celsius": 250, "log10_per_second": {"r²SCAN+rVV10": -13.1, "HSE06-D3(BJ)": -14.9, "rev-vdW-DF2": -11.3, "RPBE": -12.8}, "spread_in_decades": 3.6}, {"celsius": 600, "log10_per_second": {"r²SCAN+rVV10": -2.9, "HSE06-D3(BJ)": -4.0, "rev-vdW-DF2": -1.8, "RPBE": -2.7}, "spread_in_decades": 2.2}]}]}, "states": {"about": "All of these are r²SCAN+rVV10's, unless a key names another method. An atom's number is its place in the cell, and a bonded neighbour is any atom within about 1.3 times the sum of the covalent radii, which at a saddle can be a mere contact. Energies count from the surface before the step, with any arriving gas far away. An imaginary wavenumber is from DFT's curvature along a direction that the optimiser's model gave, so its size is roughly a lower limit. Stiff vibrations are the harmonic ones above 1300 cm⁻¹, of the atoms around the reacting bonds alone. A slab's gap and edges are those of the whole thin slab at its k-points, surface states and underside included, so they aren't the material's own. Where a molecule has no bound empty level, its LUMO is a state of its box. The dipole is the whole cell's, and is positive where its positive end is on top. Bader's charges are from VASP's smooth valence density, in basins that critic2 found, and in tests lay up to 0.23 e from those of our DFT code (about 6% of Si's, and 10% of H's). ", "in_order": [{"state": "the surface before the step", "is": "a minimum", "bonded_neighbours_Å": {"Zn113": "O121 1.84, O107 1.91, O105 1.91", "O124": "Zn116 1.84, Zn100 1.91, Zn102 1.91"}, "bader_charges_e": {"Zn113": 1.22, "O124": -1.22}, "gap_eV": {"r²SCAN+rVV10": 1.23, "HSE06-D3(BJ)": 2.51}, "band_edges_from_the_vacuum_eV": {"r²SCAN+rVV10": {"highest_filled": -5.91, "lowest_empty": -4.68}, "HSE06-D3(BJ)": {"highest_filled": -6.72, "lowest_empty": -4.21}}, "dipole_e_Å": -0.02}, {"state": "the arriving gas", "is": "a molecule of CHF₃", "lengths_Å": {"F131–C129": 1.34}, "stiff_vibrations_per_cm": [1368, 1372, 3106], "bonded_neighbours_Å": {"C129": "H130 1.09, F131 1.34, F133 1.34, F132 1.34", "F131": "C129 1.34"}, "bader_charges_e": {"C129": 1.88, "F131": -0.67}, "homo_lumo_gap_eV": {"r²SCAN+rVV10": 9.81, "HSE06-D3(BJ)": 10.62}}, {"state": "the path's start", "is": "a minimum", "energy_eV": -0.62, "lengths_Å": {"F131–C129": 1.36, "Zn113–F131": 2.43, "O124–C129": 3.25}, "stiff_vibrations_per_cm": [1401, 3131], "bonded_neighbours_Å": {"Zn113": "O121 1.85, O105 1.93, O107 1.93", "O124": "Zn116 1.85, Zn102 1.92, Zn100 1.93", "C129": "H130 1.09, F133 1.32, F131 1.36, F132 1.36", "F131": "C129 1.36"}, "bader_charges_e": {"Zn113": 1.25, "O124": -1.22, "C129": 1.77, "F131": -0.68, "sum over the atoms from the gas": -0.02}, "gap_eV": {"r²SCAN+rVV10": 1.24, "HSE06-D3(BJ)": 2.52}, "dipole_e_Å": 0.02}, {"state": "the saddle", "is": "a saddle", "energy_eV": 0.97, "lengths_Å": {"F131–C129": 2.11, "Zn113–F131": 1.92, "O124–C129": 2.21}, "imaginary_wavenumber_per_cm": 338, "stiff_vibrations_per_cm": [1312, 1448, 2830], "bonded_neighbours_Å": {"Zn113": "O121 1.89, O105 2.02, O107 2.05, F131 1.92", "O124": "Zn116 1.88, Zn102 1.98, Zn100 2.01", "C129": "H130 1.10, F133 1.28, F132 1.29", "F131": "Zn113 1.92"}, "bader_charges_e": {"Zn113": 1.32, "O124": -1.18, "C129": 1.53, "F131": -0.71, "sum over the atoms from the gas": -0.11}, "gap_eV": {"r²SCAN+rVV10": 1.25, "HSE06-D3(BJ)": 2.52}, "dipole_e_Å": -0.01}, {"state": "the path's end", "is": "a minimum", "energy_eV": -1.7, "lengths_Å": {"F131–C129": 3.35, "Zn113–F131": 2.05, "O124–C129": 1.29}, "stiff_vibrations_per_cm": [1317, 1390, 3111], "bonded_neighbours_Å": {"Zn113": "O121 1.89, O107 2.00, O105 2.02, F131 2.05", "O124": "C129 1.29, Zn102 2.04, Zn100 2.07", "C129": "H130 1.09, O124 1.29, F132 1.34, F133 1.55", "F131": "Zn115 1.97, Zn113 2.05"}, "bader_charges_e": {"Zn113": 1.31, "O124": -1.29, "C129": 1.69, "F131": -0.76, "sum over the atoms from the gas": -0.2}, "gap_eV": {"r²SCAN+rVV10": 1.26, "HSE06-D3(BJ)": 2.55}, "dipole_e_Å": -0.15, "other_bonds_since_the_reactants": "Zn115–F131, Zn116–O123 and Zn116–F133 formed, and Zn116–O124 parted"}]}, "structures": {"about": "Positions in Å of the reacting groups and the atoms that hold them, with the vacuum along +z. The minima and saddles are r²SCAN+rVV10's. The slab is periodic in its plane, so two bonded atoms may be printed a cell apart.", "the path's start": "Zn100 3.24 -0.03 14.42; Zn102 6.44 -0.02 14.53; O105 0.02 1.94 14.39; O107 3.23 1.94 14.35; Zn113 1.64 2.75 15.06; Zn115 4.83 2.75 15.06; Zn116 4.85 -2.44 14.98; O121 1.63 4.58 15.34; O124 4.81 -0.63 15.36; C129 3.24 1.15 17.59; H130 3.25 0.22 17.02; F131 2.14 1.89 17.27; F132 4.32 1.92 17.27; F133 3.24 0.97 18.90", "the saddle": "Zn100 3.25 0.00 14.25; Zn102 6.42 0.00 14.56; O105 0.06 1.96 14.45; O107 3.22 1.94 14.35; Zn113 1.67 2.64 15.48; Zn115 4.81 2.82 14.95; Zn116 4.82 -2.44 15.01; O121 1.63 4.52 15.32; O124 4.75 -0.61 15.44; C129 3.63 0.41 17.04; H130 2.81 0.12 16.37; F131 2.05 1.81 17.17; F132 4.47 1.39 16.99; F133 3.75 -0.22 18.14", "the path's end": "Zn100 3.11 0.09 14.34; Zn102 6.50 0.06 14.48; O105 0.13 1.95 14.49; O107 3.30 1.99 14.17; Zn113 1.82 2.62 15.36; Zn115 4.69 2.85 15.32; Zn116 4.83 -3.52 15.32; O121 1.61 4.50 15.35; O124 4.78 -0.59 15.36; C129 4.64 -0.76 16.63; H130 3.68 -0.52 17.09; F131 3.36 2.34 16.69; F132 5.67 -0.30 17.36; F133 4.73 -2.28 16.93"}, "notes_on_the_results": {"doubts": ["Another proposed path, which might be lower, came to nothing in DFT. It reacted in another way first."]}, "run_times": ["search for the step's paths with the learned potential PET-MAD and D3(BJ) (133 atoms): 2,495 s on 16 vCPUs (Intel Xeon).", "starts for a second search with the learned potential PET-MAD and D3(BJ) (133 atoms): 243 s on 8 vCPUs (AMD EPYC).", "searches for saddles and their ends with a learned potential, and not DFT (133 atoms): 54 s on one shared H100.", "r²SCAN+rVV10 relaxation in VASP, with the learned potential PET-MAD choosing the steps, 9 runs (128 to 133 atoms): 862 to 2,741 s each on 32 vCPUs (AMD EPYC, Intel Xeon).", "r²SCAN+rVV10 single point in VASP, after a rough start in RPBE, 15 runs (128 to 133 atoms): 535 to 977 s each on 32 vCPUs (AMD EPYC, Intel Xeon).", "r²SCAN+rVV10 relaxation of a molecule in VASP, with the learned potential PET-MAD choosing the steps (5 atoms): 305 s on 8 vCPUs (AMD EPYC).", "r²SCAN+rVV10 single point of a molecule in VASP, after a rough start in RPBE (5 atoms): 122 s on 8 vCPUs (AMD EPYC).", "r²SCAN+rVV10 search for saddles and their ends in VASP, with the learned potential PET-MAD choosing the steps (133 atoms): 23,363 s on 32 vCPUs (Intel Xeon).", "rev-vdW-DF2 single point in VASP, after a rough start in RPBE, 8 runs (128 to 133 atoms): 597 to 1,268 s each on 16 vCPUs (AMD EPYC, Intel Xeon).", "RPBE single point in VASP, after a rough start in RPBE, 8 runs (128 to 133 atoms): 528 to 2,104 s each on 16 vCPUs (AMD EPYC, Intel Xeon).", "HSE06-D3(BJ) single point in VASP, after a rough start in RPBE, 8 runs (128 to 133 atoms): 1,227 to 1,745 s each on 32 vCPUs (AMD EPYC, Intel Xeon).", "rev-vdW-DF2 single point of a molecule in VASP, after a rough start in RPBE (5 atoms): 44 s on 8 vCPUs (Intel Xeon).", "RPBE single point of a molecule in VASP, after a rough start in RPBE (5 atoms): 19 s on 8 vCPUs (Intel Xeon).", "HSE06-D3(BJ) single point of a molecule in VASP, after a rough start in RPBE (5 atoms): 35 s on 8 vCPUs (Intel Xeon).", "r²SCAN+rVV10 force constants by finite differences in VASP, 8 runs (128 to 133 atoms): 9,687 to 17,791 s each on 32 vCPUs (AMD EPYC, Intel Xeon).", "r²SCAN+rVV10 force constants by finite differences in VASP (5 atoms): 660 s on 8 vCPUs (AMD EPYC).", "r²SCAN+rVV10 search for a saddle and its ends in VASP, with the learned potential PET-MAD choosing the steps (133 atoms): 16,306 s on 32 vCPUs (Intel Xeon)."]}